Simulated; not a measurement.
{"formula": "Lu3Pd4", "space_group": "R-3", "property": "optical response and colour of a metal", "method": {"name": "r²SCAN", "program": "dft", "known_error": "In our tests on 21 metals, its reflectance near 633 nm missed the measured one by 4 percentage points in the median, but by 19 to 28 in copper, TiN and AuAl₂, and in an earlier test by 38 in VN."}, "notes": ["The spectrum is that of independent particles, without local fields or spin–orbit coupling. The free electrons' damping isn't calculated, but taken as 0.1 eV. The transitions between bands are smeared by 0.1 eV, and their lifetimes, which would smooth peaks and dips, are left out.", "A reflectance is a flat surface's at normal incidence, and the colour is that of its mirror reflection in daylight. They and ε are means over polarisations. The film is free-standing and has that mean ε, and the sunlight is AM1.5G. The sphere is far smaller than the wavelength, and a value for a range is a mean over photon energy.", "The lowest plasmon is taken as the first energy at which ε₁ rises through zero with an ε₂ under 2, or under 5 if that zero is sharp. The strongest peak of energy loss can lie far higher. Over 8 eV ε₁ often grazes zero, so the plasmon can be many eV wide, and another zero could have counted. Its energy hasn't been tested against measurement."], "structure": {"cell": {"a": 12.864, "c": 5.655}, "sites": [["Lu", "18f", 0.0406, 0.2119, 0.2335], ["Pd", "3a", 0, 0, 0], ["Pd", "3b", 0, 0, 0.5], ["Pd", "18f", 0.05, 0.2656, 0.7195]], "relaxed_in": "r²SCAN", "starting_structure": "a calculated one from the Materials Project"}, "values": {"unscreened_plasma_energy_of_free_electrons_eV": 3.37, "least_unscreened_plasma_energy_over_polarisations_eV": 3.29, "polarisation_of_plasmon_and_onset": "none, as they are those of the mean ε", "lowest_plasmon_eV": 11.71, "interband_onset_eV": null, "reflectance_percent": {"450 nm": 42, "550 nm": 45, "633 nm": 57, "650 nm": 60}, "permittivity_at_633_nm": {"ε1": -5.4, "ε2": 9.8}, "interband_ε2": {"0.5 eV": 93, "0.75 eV": 67, "1 eV": 47, "1.25 eV": 30, "1.5 eV": 17, "2 eV": 9.5, "3 eV": 9.5, "5 eV": 7.1}, "plasmonic_quality_−ε1/ε2_at_633_nm": 0.55, "colour_CIELAB": {"L*": 74, "a*": 7, "b*": 5, "C*": 9}, "sunlight_absorbed_by_an_opaque_piece_percent": 39, "daylight_through_a_10_nm_film_percent": 41, "width_of_hyperbolic_range_eV": 0.0, "absorption_of_a_small_sphere_in_water_um2_per_um3": {"400 to 700 nm": 24, "700 to 1350 nm": 5.1}, "mean_interband_ε2_from_800_to_2500_nm": 47}, "ground_state": {"method": "r²SCAN", "program": "dft", "energy_above_hull_meV_per_atom": 0, "magnetic_order": "none"}, "notes_on_the_results": {"notes": ["The free electrons' plasma energy is 3.37 eV (3.4 across c and 3.3 along c). The mean ε₁ first rises through zero at 2.38 eV, but with an ε₂ of 9.7 that is too damped to count as a plasmon. The lowest zero that is sharp, or has little loss, is the plasmon at 11.71 eV.", "The mean ε₂ of the transitions between bands is already over 1 at 0.3 eV, the lowest energy that is looked at, so no onset is given. A clear window, in which it stays under 1 just above the plasmon, is looked for only where the plasmon lies under 5 eV.", "At 633 nm, depending on the polarisation, it reflects 59% across c and 52% along c, a contrast of 7 points.", "The absorption of a small sphere of it in water has no strong, clear peak between 0.5 and 5 eV, but rises to 59 μm² per μm³ by 5 eV. The sphere's plasmon needs ε₁ near −3.5 and a small ε₂.", "From 2.26 eV to 3.35 eV, ε₁ is negative for one polarisation and positive for another, and that is the widest of several such stretches. But to count as hyperbolic it has to be larger in size than ε₂ in both, and no such range is 0.05 eV wide. Within that stretch it comes nearest at 3.16 eV, where ε is 1.2 + 9.0i across c and −0.76 + 10i along c."]}, "run_times": {"this_property": ["r²SCAN single point with independent-particle optics (14 atoms, 256 k-points, 299 bands, k·p interpolation between the k-points): 1.7 min on 16 vCPUs (AMD EPYC)."]}}